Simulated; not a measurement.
{"formula": "TiCu3Zn9", "space_group": "C2/m", "property": "plasma frequency and Fermi velocity", "method": {"name": "r²SCAN", "program": "The DFT code and BoltzTraP2 26.3.1", "known_error": "In our tests on 28 metals, its plasma frequencies missed the measured ones by 13% in the median and were mostly too high, most of all in the magnets Fe and FeSn, at 1.7 and 2.6 times the measured."}, "notes": ["BoltzTraP2 interpolated the bands from 7482 irreducible k-points. The sums over the Fermi surface are at 300 K, without spin–orbit coupling, averaged over magnetic domains. The plasma frequency is Drude's, unscreened. All electrons are taken to have one mean free path λ, which isn't calculated. Correlations that make electrons heavier are left out.", "These are the figures of the magnetic order that is given, and can change much with that order."], "caution": "Some of these results are doubtful; see the notes after them.", "structure": {"cell": {"a": 4.892, "b": 12.052, "c": 6.509, "beta": 112.03}, "sites": [["Ti", "2a", 0, 0, 0], ["Cu", "2c", 0, 0, 0.5], ["Cu", "4e", 0.25, 0.25, 0], ["Zn", "2d", 0, 0.5, 0.5], ["Zn", "8j", 0.1079, 0.3935, 0.2095], ["Zn", "8j", 0.1639, 0.1736, 0.3398]], "relaxed_in": "r²SCAN", "starting_structure": "a calculated one from the Alexandria database"}, "values": {"plasma_frequency_eV": 3.75, "rms_fermi_velocity_1e5_m_per_s": 4.61, "resistivity_times_mean_free_path_1e-16_ohm_m2": 17.4, "lowest_plasma_frequency_eV": 3.33, "highest_plasma_frequency_eV": 4.42, "resistivity_times_mean_free_path_along_best_axis_1e-16_ohm_m2": 13.3, "resistivity_times_mean_free_path_along_worst_axis_1e-16_ohm_m2": 21.0}, "ground_state": {"method": "r²SCAN", "program": "dft", "energy_above_hull_meV_per_atom": 33, "magnetic_order": "antiferromagnetic"}, "notes_on_the_results": {"notes": ["The plasma frequency is 4.42 eV at 2° from a, 3.41 at 2° from the normal to the ab plane and 3.33 along b, with a root mean square of 3.75. On their own k-mesh, these sums have 0.35 states per eV and atom at the Fermi level.", "The resistivity times λ is 13.3 × 10⁻¹⁶ Ω m² at 3° from a, 20.3 at 3° from the normal to the ab plane and 21.0 along b, with a harmonic mean of 17.4.", "These figures aren't quite converged: between the two densest k-meshes that were used, the lowest, the middle and the highest plasma frequency differ by 0.10, 0.10 and 0.22 eV, and their root mean square by 4%.", "The remaining notes are on the crystal's structure and ground state.", "Only some starts reach its moments, and DFT often gives such a metal moments that the real one lacks, so this one's may not be real."]}, "run_times": {"this_property": ["r²SCAN single point with band energies, 35 runs (26 atoms, 280 k-points, spin-polarised): from 3.0 min (bands at 123 k-points) to 6.2 min (bands at 394 k-points) on 16 vCPUs, summing to 2.5 h.", "BoltzTraP2, band interpolation and Boltzmann transport, 4 runs (26 atoms, 18 bands): from 4 s (123 irreducible k-points) to 36 s (2,692 irreducible k-points) on 4 vCPUs, summing to 54 s.", "BoltzTraP2, band interpolation and Boltzmann transport (26 atoms, 18 bands, 7,482 irreducible k-points): 2.4 min on 32 vCPUs (AMD EPYC).", "Together these used 42 vCPU-hours."]}}